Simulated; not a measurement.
{"series": "Dopants on 4.17% of the Ga sites of β-Ga₂O₃ (1.6×10²¹ cm⁻³)", "what_changes": "the dopant", "about": "These values are gathered from the members' own records, and the series may have further members that aren't given here. A pair of members is compared in the methods that have both. The methods disagree on it if two put it in opposite orders, each by more than any stated margin, and it's otherwise too close to tell if one is within that margin. Signs are counted likewise. A percentage is null where the mean size is within the margin. Agreement between methods doesn't show that they're right.", "quantities": [{"quantity": "free electrons for each dopant, with holes negative", "methods_and_checks": ["Plane-wave PAW calculations in VASP 6.6.1 (our patched build) of ordered supercells with the undoped lattice, on r²SCAN's structures (with rVV10 in a layered host), with no spin–orbit coupling. Our own script unfolds their bands onto the host's."], "agreement": {"margin": 0.15, "all methods": {"on_each_pair's_order": {"agree": 144, "disagree": 0, "too_close_to_tell": 291}}, "TASK against HSE06": {"on_each_pair's_order": {"agree": 144, "disagree": 0, "too_close_to_tell": 291}, "mean_difference": -0.002, "mean_absolute_difference_as_percent_of_the_mean_size": 7.6}, "LAK against HSE06": {"on_each_pair's_order": {"agree": 144, "disagree": 0, "too_close_to_tell": 291}, "mean_difference": 0.019, "mean_absolute_difference_as_percent_of_the_mean_size": 9.4}, "r²SCAN against HSE06": {"on_each_pair's_order": {"agree": 138, "disagree": 0, "too_close_to_tell": 268}, "mean_difference": 0.0314, "mean_absolute_difference_as_percent_of_the_mean_size": 15.1}}}, {"quantity": "the gap between the cell's own filled and empty bands, at the undoped lattice, in eV", "methods_and_checks": ["Plane-wave PAW calculations in VASP 6.6.1 (our patched build) of ordered supercells with the undoped lattice, on r²SCAN's structures (with rVV10 in a layered host), with no spin–orbit coupling. Our own script unfolds their bands onto the host's. It's over the k-points that were run, and counts the dopant's own bands. It's negative where they overlap, and isn't given where the carriers are clearly free or a band is partly filled. "], "agreement": {"margin": 0.01, "all methods": {"on_each_pair's_order": {"agree": 186, "disagree": 17, "too_close_to_tell": 7}}, "TASK against HSE06": {"on_each_pair's_order": {"agree": 186, "disagree": 16, "too_close_to_tell": 8}, "mean_difference": -0.415, "mean_absolute_difference_as_percent_of_the_mean_size": 15.2}, "r²SCAN against HSE06": {"on_each_pair's_order": {"agree": 155, "disagree": 10, "too_close_to_tell": 6}, "mean_difference": -1.14, "mean_absolute_difference_as_percent_of_the_mean_size": 38.5}, "LAK against HSE06": {"on_each_pair's_order": {"agree": 156, "disagree": 9, "too_close_to_tell": 6}, "mean_difference": -0.88, "mean_absolute_difference_as_percent_of_the_mean_size": 29.6}}}, {"quantity": "the change in the gap between the host's band edges, at the undoped lattice, in eV", "methods_and_checks": ["Plane-wave PAW calculations in VASP 6.6.1 (our patched build) of ordered supercells with the undoped lattice, on r²SCAN's structures (with rVV10 in a layered host), with no spin–orbit coupling. Our own script unfolds their bands onto the host's. None of these functionals has the carriers' dynamical screening, which narrows a real doped crystal's gap, and only the hybrid has part of their exchange. The gap's narrowing by carriers missed our check: for Si in β-Ga₂O₃ and Zn in GaAs, HSE06 gave only about 12% of that inferred from measurements, and the meta-GGAs about 5%. For 11 isovalent dopants in tetrahedral hosts and In₂O₃, HSE06's change of gap, with the lattice free, always had the measured sign, and a median error of 0.02 eV, or 18% (15 to 34% in the meta-GGAs). It missed our check on the differences between one host's dopants. The array's shape matters. For 147 dopants in two shapes of cell, scaled to one concentration, r²SCAN's change of gap differed by a median of 0.012 eV (28% of it), and for one in ten by over 0.04 eV, or more than its own size. The edges are the host's own, at a point 0.70 Å⁻¹ from Γ and at Γ, and each is the mean of any states that the dopant splits, at one k-point of the cell. Its own states, a split-off one or another valley may lie further into the gap."], "agreement": {"margin": 0.01, "all methods": {"on_each_pair's_order": {"agree": 205, "disagree": 30, "too_close_to_tell": 41}}, "r²SCAN against HSE06": {"on_each_pair's_order": {"agree": 222, "disagree": 17, "too_close_to_tell": 37}, "mean_difference": 0.0389, "mean_absolute_difference_as_percent_of_the_mean_size": 32.7}, "TASK against HSE06": {"on_each_pair's_order": {"agree": 218, "disagree": 18, "too_close_to_tell": 40}, "mean_difference": 0.0221, "mean_absolute_difference_as_percent_of_the_mean_size": 31.4}, "LAK against HSE06": {"on_each_pair's_order": {"agree": 223, "disagree": 17, "too_close_to_tell": 36}, "mean_difference": 0.0398, "mean_absolute_difference_as_percent_of_the_mean_size": 33.6}}}, {"quantity": "the change in the gap once the lattice is free, in eV", "methods_and_checks": ["Plane-wave PAW calculations in VASP 6.6.1 (our patched build) of ordered supercells with the undoped lattice, on r²SCAN's structures (with rVV10 in a layered host), with no spin–orbit coupling. Our own script unfolds their bands onto the host's. None of these functionals has the carriers' dynamical screening, which narrows a real doped crystal's gap, and only the hybrid has part of their exchange. The gap's narrowing by carriers missed our check: for Si in β-Ga₂O₃ and Zn in GaAs, HSE06 gave only about 12% of that inferred from measurements, and the meta-GGAs about 5%. For 11 isovalent dopants in tetrahedral hosts and In₂O₃, HSE06's change of gap, with the lattice free, always had the measured sign, and a median error of 0.02 eV, or 18% (15 to 34% in the meta-GGAs). It missed our check on the differences between one host's dopants. The array's shape matters. For 147 dopants in two shapes of cell, scaled to one concentration, r²SCAN's change of gap differed by a median of 0.012 eV (28% of it), and for one in ten by over 0.04 eV, or more than its own size. The edges are the host's own, at a point 0.70 Å⁻¹ from Γ and at Γ, and each is the mean of any states that the dopant splits, at one k-point of the cell. Its own states, a split-off one or another valley may lie further into the gap. To that is added the undoped host's change of gap, in r²SCAN, under the strain that would free the doped cell."], "agreement": {"margin": 0.01, "all methods": {"on_each_pair's_order": {"agree": 231, "disagree": 18, "too_close_to_tell": 27}}, "r²SCAN against HSE06": {"on_each_pair's_order": {"agree": 245, "disagree": 7, "too_close_to_tell": 24}, "mean_difference": 0.0387, "mean_absolute_difference_as_percent_of_the_mean_size": 33.6}, "TASK against HSE06": {"on_each_pair's_order": {"agree": 246, "disagree": 10, "too_close_to_tell": 20}, "mean_difference": 0.0221, "mean_absolute_difference_as_percent_of_the_mean_size": 32.3}, "LAK against HSE06": {"on_each_pair's_order": {"agree": 240, "disagree": 9, "too_close_to_tell": 27}, "mean_difference": 0.0397, "mean_absolute_difference_as_percent_of_the_mean_size": 34.5}}}, {"quantity": "the lattice's mean linear strain over the dopants' density, in Å³", "methods_and_checks": [{"for": ["B", "Al", "Si", "P", "Sc", "V", "Cr", "Mn", "Ge", "As", "Se", "Y", "Zr", "Mo", "In", "Sn", "Sb", "Te", "La", "Lu", "Hf", "Ta", "Tl", "Pb", "Bi"], "about": "r²SCAN in VASP 6.6.1 (our patched build): the stress of an ordered supercell, relaxed at the undoped lattice, over the host's stiffness. Against measured lattices, for 17 dopants in Si, Ge, diamond, GaAs, GaSb and two oxides, the median error in the strain over the dopants' density was 0.25 Å³, or 9%, with every sign right, which passed our check. In those oxides, Nb's in SrTiO₃ was 1% too large, and Sn's in In₂O₃ 37% too small. It has no layered host."}, {"for": ["Ti", "Nb", "Ce", "W", "Re"], "about": "r²SCAN in VASP 6.6.1 (our patched build): the stress of an ordered supercell, relaxed at the undoped lattice, over the host's stiffness. Against measured lattices, for 17 dopants in Si, Ge, diamond, GaAs, GaSb and two oxides, the median error in the strain over the dopants' density was 0.25 Å³, or 9%, with every sign right, which passed our check. In those oxides, Nb's in SrTiO₃ was 1% too large, and Sn's in In₂O₃ 37% too small. It has no layered host. "}]}, {"quantity": "the scattering potential for electrons, in eV Å³", "methods_and_checks": ["Plane-wave PAW calculations in VASP 6.6.1 (our patched build) of ordered supercells with the undoped lattice, on r²SCAN's structures (with rVV10 in a layered host), with no spin–orbit coupling. Our own script unfolds their bands onto the host's. The array folds host states near the conduction edge onto each other, and the dopant's self-consistent potential mixes them. The scattering potential is the root-mean-square matrix element between those that first become nearly level, about 1.21 eV from the edge and 0.67 Å⁻¹ apart, times the cell's volume. Where a second band is nearly level at the same wavevector, the mean includes the element with it too, which may be zero by symmetry. In the Born approximation the rate of scattering between them goes as its square. It isn't a mobility, and says nothing of scattering between other states. It's left out where the dopant mixes them strongly with further levels. It hasn't been checked against measurements."], "agreement": {"margin": 10.0, "all methods": {"on_each_pair's_order": {"agree": 157, "disagree": 1, "too_close_to_tell": 95}}, "LAK against HSE06": {"on_each_pair's_order": {"agree": 160, "disagree": 1, "too_close_to_tell": 92}, "mean_difference": -5.26, "mean_absolute_difference_as_percent_of_the_mean_size": 11.6}, "r²SCAN against HSE06": {"on_each_pair's_order": {"agree": 143, "disagree": 0, "too_close_to_tell": 67}, "mean_difference": -4.9, "mean_absolute_difference_as_percent_of_the_mean_size": 11.3}, "TASK against HSE06": {"on_each_pair's_order": {"agree": 142, "disagree": 0, "too_close_to_tell": 68}, "mean_difference": 2.29, "mean_absolute_difference_as_percent_of_the_mean_size": 8.8}}}, {"quantity": "the Fermi level's depth into the conduction band, in eV", "methods_and_checks": ["Plane-wave PAW calculations in VASP 6.6.1 (our patched build) of ordered supercells with the undoped lattice, on r²SCAN's structures (with rVV10 in a layered host), with no spin–orbit coupling. Our own script unfolds their bands onto the host's. The rise of the absorption edge, or of the Fermi level over the valence edge, missed our check: for 10 donors in oxides and GaN, HSE06's was always above the measured one, by a median of 0.24 eV, or 82%, and the meta-GGAs' by 0.23 to 0.29 eV. It had the right order in 39 of the 41 pairs of one lab's samples that differ by over 0.05 eV. Between two shapes of cell, for 120 donors and acceptors in r²SCAN, the dopant's effect on the Fermi level differed by a median of 0.006 eV (2% of its depth), and for one in ten by over 0.04 eV (9%). Its effect on the mass differed by under 4% of the mass for nine in ten."], "agreement": {"margin": 0.03, "all methods": {"on_each_pair's_order": {"agree": 38, "disagree": 6, "too_close_to_tell": 11}}, "LAK against r²SCAN": {"on_each_pair's_order": {"agree": 42, "disagree": 0, "too_close_to_tell": 13}, "mean_difference": -0.0734, "mean_absolute_difference_as_percent_of_the_mean_size": 8.1}, "TASK against r²SCAN": {"on_each_pair's_order": {"agree": 19, "disagree": 1, "too_close_to_tell": 16}, "mean_difference": -0.193, "mean_absolute_difference_as_percent_of_the_mean_size": 17.5}, "HSE06 against r²SCAN": {"on_each_pair's_order": {"agree": 6, "disagree": 0, "too_close_to_tell": 15}, "mean_difference": -0.0271, "mean_absolute_difference_as_percent_of_the_mean_size": 11.0}}}, {"quantity": "the electrons' optical mass, in free electron masses", "methods_and_checks": ["Plane-wave PAW calculations in VASP 6.6.1 (our patched build) of ordered supercells with the undoped lattice, on r²SCAN's structures (with rVV10 in a layered host), with no spin–orbit coupling. Our own script unfolds their bands onto the host's. The masses missed our check against measured plasma energies: for 10 pairs of host and dopant, HSE06's median error was 32%, and the meta-GGAs' 19 to 34%. In HSE06, Mo in In₂O₃ got no mass, and counts as a miss. P in Ge was within 1%, Sn in In₂O₃ about 10% too light, C in GaAs 45% too heavy, and Nb in SrTiO₃ 65% too light. Two labs' masses for Al in ZnO themselves differ by a factor of 1.8. Between two shapes of cell, for 120 donors and acceptors in r²SCAN, the dopant's effect on the Fermi level differed by a median of 0.006 eV (2% of its depth), and for one in ten by over 0.04 eV (9%). Its effect on the mass differed by under 4% of the mass for nine in ten."], "agreement": {"margin": 0.04, "all methods": {"on_each_pair's_order": {"agree": 0, "disagree": 0, "too_close_to_tell": 15}}, "HSE06 against r²SCAN": {"on_each_pair's_order": {"agree": 0, "disagree": 0, "too_close_to_tell": 15}, "mean_difference": -0.0357, "mean_absolute_difference_as_percent_of_the_mean_size": 7.3}, "LAK against r²SCAN": {"on_each_pair's_order": {"agree": 0, "disagree": 0, "too_close_to_tell": 15}, "mean_difference": -0.001, "mean_absolute_difference_as_percent_of_the_mean_size": 0.2}, "TASK against r²SCAN": {"on_each_pair's_order": {"agree": 0, "disagree": 0, "too_close_to_tell": 10}, "mean_difference": 0.009, "mean_absolute_difference_as_percent_of_the_mean_size": 1.8}}}, {"quantity": "the electrons' optical mass over that of the undoped host's rigid bands with as many, less one, in %", "methods_and_checks": ["Plane-wave PAW calculations in VASP 6.6.1 (our patched build) of ordered supercells with the undoped lattice, on r²SCAN's structures (with rVV10 in a layered host), with no spin–orbit coupling. Our own script unfolds their bands onto the host's. Between two shapes of cell, for 120 donors and acceptors in r²SCAN, the dopant's effect on the Fermi level differed by a median of 0.006 eV (2% of its depth), and for one in ten by over 0.04 eV (9%). Its effect on the mass differed by under 4% of the mass for nine in ten."], "agreement": {"margin": 8.0, "all methods": {"on_each_pair's_order": {"agree": 0, "disagree": 0, "too_close_to_tell": 15}}, "HSE06 against r²SCAN": {"on_each_pair's_order": {"agree": 0, "disagree": 0, "too_close_to_tell": 15}, "mean_difference": -3.17, "mean_absolute_difference_as_percent_of_the_mean_size": null}, "LAK against r²SCAN": {"on_each_pair's_order": {"agree": 0, "disagree": 0, "too_close_to_tell": 15}, "mean_difference": 0.167, "mean_absolute_difference_as_percent_of_the_mean_size": null}, "TASK against r²SCAN": {"on_each_pair's_order": {"agree": 0, "disagree": 0, "too_close_to_tell": 10}, "mean_difference": 0.6, "mean_absolute_difference_as_percent_of_the_mean_size": null}}}, {"quantity": "the rise of the vertical absorption edge with electrons, at the undoped lattice, in eV", "methods_and_checks": ["Plane-wave PAW calculations in VASP 6.6.1 (our patched build) of ordered supercells with the undoped lattice, on r²SCAN's structures (with rVV10 in a layered host), with no spin–orbit coupling. Our own script unfolds their bands onto the host's. None of these functionals has the carriers' dynamical screening, which narrows a real doped crystal's gap, and only the hybrid has part of their exchange. The rise of the absorption edge, or of the Fermi level over the valence edge, missed our check: for 10 donors in oxides and GaN, HSE06's was always above the measured one, by a median of 0.24 eV, or 82%, and the meta-GGAs' by 0.23 to 0.29 eV. It had the right order in 39 of the 41 pairs of one lab's samples that differ by over 0.05 eV."], "agreement": {"margin": 0.03, "all methods": {"on_each_pair's_order": {"agree": 48, "disagree": 1, "too_close_to_tell": 6}}, "LAK against r²SCAN": {"on_each_pair's_order": {"agree": 51, "disagree": 0, "too_close_to_tell": 4}, "mean_difference": -0.07, "mean_absolute_difference_as_percent_of_the_mean_size": 6.7}, "TASK against r²SCAN": {"on_each_pair's_order": {"agree": 30, "disagree": 0, "too_close_to_tell": 6}, "mean_difference": -0.216, "mean_absolute_difference_as_percent_of_the_mean_size": 18.5}, "HSE06 against r²SCAN": {"on_each_pair's_order": {"agree": 17, "disagree": 0, "too_close_to_tell": 4}, "mean_difference": -0.143, "mean_absolute_difference_as_percent_of_the_mean_size": 11.0}}}]}